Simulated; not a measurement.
{"property": "capture of carriers at a defect's level", "host": "α-quartz SiO₂", "formula": "SiO2", "space_group": "P3_221", "defect": "Ga on a site of Si next to Zr on a site of Si", "symbol": "Ga_Si–Zr_Si", "level": "(+1/0)", "method": "Every value is calculated by DFT, and not measured, in our plane-wave PAW DFT code. Each is under its method's name: the screened hybrid HSE06; DD-r²SCAN, which is r²SCAN with a share of 1/ε∞ = 0.417 of unscreened exact exchange; the middle-range hybrid HISS; or plain r²SCAN, whose gap is too narrow. The cell has 144 sites, on r²SCAN's lattice, with one mean-value k-point and smooth cutoffs centred on 510 eV (HSE06 and HISS) and 540 eV (DD-r²SCAN and r²SCAN). Each charge's start came from a search of many sites, shapes and spins in r²SCAN and HSE06, on an earlier build. HSE06 relaxed those starts. To find two states that a downhill path joins, one charge's structure is then given the other charge and relaxed. Each method relaxed both states at those spins, and followed each along the line through the minima, with closed shells kept unpolarised. Lower electronic states were searched for at both minima's structures, and not at the other points. The points take a looser SCF tolerance than the default, which moved a test's energy by under 0.2 meV. Where the carrier leaves its orbital on the defect, the difference of the two curves is extended as a straight line. Levels have Kumagai and Oba's correction (Phys. Rev. B 89, 195205), and count from that method's own band edges. The ions beyond the cell are added, as a second vibration that a point charge displaces, to the relaxation energies, Huang–Rhys factors, light, barriers and cross-sections. Cross-sections follow Alkauskas, Yan and Van de Walle (Phys. Rev. B 90, 075202), on each method's anharmonic curves. All take HSE06's electron–phonon coupling with the bands within 26 meV of the edge, uncorrected for the cell's charge, and a point charge's Sommerfeld factor at HSE06's harmonic mean mass. That analysis is by our own code. There is no spin–orbit coupling, dispersion term, vibrational entropy or narrowing of the gap by vibrations.", "lab_check": {"result": "This kind missed most of the marks that were set before it was compared with measurements. Only its levels passed. The figures are HSE06's, mostly for Si, Ge and GaN, and no gate oxide or silicon nitride was checked.", "levels": "Passed in HSE06 and DD-r²SCAN, and missed in the other two. 55 of 57 were found, and missed by 0.13 eV on average (10% of the gap), and by up to 0.67. DD-r²SCAN's missed by 0.13, HISS's by 0.18 and r²SCAN's by 0.28. Differences within a host missed by 0.14 eV, which is 90% of their mean size, though those over 0.2 eV had the right sign in 93% of pairs. The only three in oxides (Ga₂O₃ and ZnO) were all about 0.4 eV too shallow (34 to 71% of their depth). HSE06's gaps of GaN and AlN are 8% too narrow, and the other hybrids' 5 to 16% too wide. Oxides' gaps may be further off.", "relaxation_energies": "Missed. 20 were too large by 0.17 eV on average (53% of the measured mean), as an offset and not a factor, and the other hybrids' were larger still. In GaN about 0.07 eV of that comes from how the measured ones are defined. Changes within a host were good to 28%, and those over 0.1 eV had the right sign in 96% of pairs. Ten phonon energies were 37% too low, largely as they leave out the ions beyond the cell.", "light": "Missed. All 16 energies were too low, by 0.45 eV on average (17%; DD-r²SCAN's missed by 12% and HISS's by 11%) and by up to 1.3 in ZnO, though changes over 0.2 eV within a host all had the right sign. Ten widths in GaN were within 11% on average, but their order was unreliable.", "cross_sections": "Missed badly. 30 of 44 got a value. The 16 that release under three times their relaxation energy were off by a median factor of 10, and by up to 10⁵. The other 14 were off by a median factor of about 6,000, and by up to 10¹⁰ or more, nearly all too low, as were all 7 at attractive centres.", "barriers": "Missed. The cross-sections' own had a value for only 11, which missed by 0.02 eV on average, or as much as their size. Of the 16 classical barriers on the curves, 8 were under 0.1 eV, and the rest were 0.12 to 2.3 eV. So a high barrier or a small cross-section here doesn't show that the real capture is slow."}, "known_error": "A random sample, of 69 levels of 25 defects, was repeated in HSE06 in a cell about twice as large, at one k-point. In gaps over 2 eV the levels moved by 0.3% of the gap on average, the relaxation energies by 1.5% of their mean and the barriers by 5% of theirs. In narrower gaps those were 1.3%, 7% and 27%, the last mostly in a few cases. Cross-sections typically moved under twofold, but at worst by over 10⁵ (in Ge). By the later, fuller set of those repeats, about one in nine distances between the minima, and one in seven Huang–Rhys factors, moved by 10% or more. Searching 26 crossings in all coordinates changed their barriers by about 20% of their mean, and lowered 5 by over 0.1 eV. In a small cell, VASP's HSE06 repeated 172 sums of the two relaxation energies to 0.3% of their mean in the wider gaps, and to 0.5% in the narrower. In one more it ended in another electronic state, and was 55% higher. A barrier that rests on an extended curve is rough. Searching 61 defects again, with three times the random moves, found a lower state at 7 of their 183 stable charges (4%).", "definitions": "Q is the mass-weighted distance along the straight line from the higher charge's minimum (x = 0) to the lower's (x = 1). A charge's relaxation energy is its energy at the other's structure above its own minimum. Its phonon energy is from the cell's curvature along Q about that minimum, and its Huang–Rhys factor counts the phonons in its relaxation. A barrier on the curves is the least classical energy at which the two states meet, with the carrier at its band's edge. Tunnelling or a crossing off the line can make a real activation energy far lower, and a repulsive centre's field adds to it. Marcus's is (released − λ)²/4λ, for the mean relaxation energy λ, where the two are within twofold. A capture is inverted if it releases more than the final charge's relaxation energy. Light's energies are vertical ones, between the level and that band's edge. They're given where they lie in the gap and both charges keep the carrier on the defect, and don't show that it glows. A width is at half height, for a Gaussian. It takes one vibration along the line for all those in the cell, and so is narrower than they would give wherever soft and stiff ones both take part. A cross-section is for direct capture by many phonons alone, into one final structure, and is the coefficient over √(3kT/m), with the density-of-states mass. It leaves out capture through excited or hydrogen-like states, other vibrations, Auger capture and light, so a real one can be far larger. The carrier is taken to be in its band, though many oxides trap holes by themselves. A host's atom between the sites, with an empty site beside it, has sometimes just swung aside by about 1 Å, with its bonds whole. A small v is a vacancy.", "notes_with_values_in_HSE06_unless_they_name_another_method": ["Some of these results are doubtful; see the notes after them."], "band_gap_eV": {"HSE06": 7.82, "DD-r²SCAN": 10.58, "HISS": 8.97, "r²SCAN": 6.61}, "level_above_valence_band_eV": {"HSE06": 0.46, "DD-r²SCAN": 2.26, "HISS": 1.12, "r²SCAN": -0.39}, "distance_between_the_minima_u½Å": {"HSE06": 14.41, "DD-r²SCAN": 14.02, "HISS": 14.27, "r²SCAN": 15.08}, "longest_move_of_an_atom_Å": {"HSE06": 1.29, "DD-r²SCAN": 1.25, "HISS": 1.27, "r²SCAN": 1.38}, "part_of_each_relaxation_energy_from_ions_beyond_the_cell_eV": 0.33, "states": [{"charge": 1, "net_spin_μB": 2, "structure_in_HSE06": "One Zr lies between the sites, with 6 O at 1.88 to 2.83 Å. One Ga lies on a 4-fold site of Si, with 4 O at 1.75 to 1.94 Å. A 4-fold site of Si is empty, 1.55 Å from the Zr and 3.23 Å from the Ga. Those two atoms are 4.63 Å apart.", "relaxation_is_a_rough_one_from_an_extended_curve_in": "HSE06, HISS and r²SCAN", "relaxation_energy_eV": {"HSE06": 2.04, "DD-r²SCAN": 1.96, "HISS": 3.02, "r²SCAN": 1.67}, "phonon_energy_meV": {"HSE06": 30, "DD-r²SCAN": 32, "HISS": 32, "r²SCAN": 30}, "Huang_Rhys_factor": {"HSE06": 59.0, "DD-r²SCAN": 54.0, "HISS": 88.0, "r²SCAN": 47.0}}, {"charge": 0, "net_spin_μB": 1, "structure_in_HSE06": "One Zr lies 0.30 Å from a 4-fold site of Si, with 4 O at 1.90 to 2.06 Å. One Ga lies 0.33 Å from a 4-fold site of Si, with 4 O at 1.76 to 1.91 Å. Those two atoms are 3.53 Å apart.", "relaxation_energy_eV": {"HSE06": 2.77, "DD-r²SCAN": 2.74, "HISS": 2.7, "r²SCAN": 2.69}, "phonon_energy_meV": {"HSE06": 34, "DD-r²SCAN": 33, "HISS": 33, "r²SCAN": 34}, "Huang_Rhys_factor": {"HSE06": 76.0, "DD-r²SCAN": 75.0, "HISS": 75.0, "r²SCAN": 73.0}}], "electron_capture": {"reaction": "Ga_Si–Zr_Si(+1) + e⁻ → Ga_Si–Zr_Si(0)", "centre": "attractive", "energy_released_eV": {"HSE06": 7.36, "DD-r²SCAN": 8.32, "HISS": 7.85, "r²SCAN": 7.0}, "barrier_rests_on_an_extended_curve_in": "DD-r²SCAN and HISS", "barrier_on_the_curves_eV": {"HSE06": "over 2.5", "DD-r²SCAN": "over 2.5", "HISS": "over 2.5", "r²SCAN": "over 2.5"}, "Marcus's_barrier_eV": {"HSE06": "over 2.5", "DD-r²SCAN": "over 2.5", "HISS": 2.18, "r²SCAN": "over 2.5"}, "emitted_light_eV": {"HSE06": 4.59, "DD-r²SCAN": 5.58, "HISS": 5.16, "r²SCAN": 4.31}, "its_width_at_0_K_eV": {"HSE06": 0.5, "r²SCAN": 0.49}, "absorbed_light_that_frees_the_carrier_eV": {"DD-r²SCAN": 10.28}, "doubts_on_the_cross_section": "An attractive centre often captures much faster through its hydrogen-like states.", "direct_multiphonon_cross_section_at_300_K_cm²": {"HSE06": "under 1e-24"}, "in_HSE06": {"coupling_eV_per_u½Å": 0.0076, "coupling_taken_at": "Ga_Si–Zr_Si(+1)", "Sommerfeld_factor_at_300_K": 25.0}}, "hole_capture": {"reaction": "Ga_Si–Zr_Si(0) + h⁺ → Ga_Si–Zr_Si(+1)", "centre": "neutral", "energy_released_eV": {"HSE06": 0.46, "DD-r²SCAN": 2.26, "HISS": 1.12, "r²SCAN": -0.39}, "barrier_rests_on_an_extended_curve_in": "HSE06, DD-r²SCAN, HISS and r²SCAN", "barrier_on_the_curves_eV": {"DD-r²SCAN": "0.3 to 0.5, by where the extension begins", "r²SCAN": "1.5 to 2.4, by where the extension begins"}, "Marcus's_barrier_eV": {"HSE06": 0.39, "DD-r²SCAN": 0.0, "HISS": 0.26, "r²SCAN": 0.76}, "emitted_light_eV": {"DD-r²SCAN": 0.3}, "absorbed_light_that_frees_the_carrier_eV": {"HSE06": 3.23, "DD-r²SCAN": 5.0, "HISS": 3.82, "r²SCAN": 2.3}, "direct_multiphonon_cross_section_at_300_K_cm²": {"HSE06": "under 1e-24"}, "in_HSE06": {"coupling_eV_per_u½Å": 0.003, "coupling_taken_at": "Ga_Si–Zr_Si(+1)", "Sommerfeld_factor_at_300_K": 1.0}}, "agreement_between_methods": {"the_level_lies": {"in the gap's lower half": "HSE06, DD-r²SCAN and HISS", "outside the gap": "r²SCAN"}, "the_lower_barrier_on_the_curves_is": {"the hole's": "HSE06 and HISS"}, "the_electron's_capture_is": {"inverted": "HSE06, DD-r²SCAN, HISS and r²SCAN"}, "the_hole's_capture_is": {"not inverted": "HSE06, HISS and r²SCAN", "inverted": "DD-r²SCAN"}, "range_of_λ_among_the_hybrids_as_percent_of_its_mean": 20}, "atoms_in_HSE06": {"orbital_that_takes_the_carrier": "By Löwdin's projections at x = 0.5 and one k-point, which can make like atoms differ, it has 69% on O7 (mostly p) and 14% on O4 (mostly p), and 1% on the half of the atoms that is furthest from the defect.", "bonds_and_near_distances_that_change_most_Å_from_+1_to_0": ["O9–Zr1 2.410 → 3.871", "O7–Zr1 3.400 → 2.061", "O10–Zr1 2.832 → 4.125", "O8–Zr1 2.284 → 3.424", "O4–O7 2.23 → 2.73", "Si2–O9 1.689 → 1.614", "Si1–O8 1.697 → 1.625"], "columns": "atom | place at x = 0, in Å from the defect's middle | move to x = 1, in Å | moments at x = 0 and 1, in μB | Bader charges likewise", "nearest_atoms": ["Zr1 | -0.11 1.66 1.18 | -0.20 -0.96 -0.85 | 0.01 0.01 | 2.69 2.69", "Ga1 | 0.57 -2.07 -1.48 | 0.03 -0.04 -0.12 | 0.02 0.01 | 2.04 2.04", "O1 | 1.54 -2.44 -0.07 | -0.06 0.03 -0.01 | 0.00 0.00 | -1.49 -1.52", "O2 | -1.38 0.34 1.80 | -0.12 -0.39 -0.18 | 0.00 0.03 | -1.47 -1.46", "O3 | -0.67 -3.17 -2.10 | 0.11 -0.19 0.04 | 0.00 0.00 | -1.50 -1.51", "O4 | 1.49 -1.24 -2.82 | 0.04 0.00 -0.03 | 0.37 0.08 | -1.28 -1.49", "O5 | 1.32 0.42 0.79 | 0.11 0.47 0.28 | 0.01 0.00 | -1.46 -1.48", "O6 | -0.97 2.08 -0.45 | -0.02 0.21 0.00 | 0.01 0.00 | -1.44 -1.47", "O7 | -0.12 -0.26 -1.63 | -0.45 -0.38 0.42 | 1.51 0.83 | -0.27 -0.75", "O8 | -1.10 3.03 2.71 | 0.06 0.00 0.02 | 0.00 0.00 | -1.65 -1.68", "O10 | 1.98 1.34 3.06 | 0.30 -0.14 0.45 | 0.00 0.00 | -1.68 -1.68", "Si1 | -2.05 2.46 3.99 | 0.11 -0.01 -0.05 | 0.00 0.00 | 3.34 3.35", "Si2 | 1.92 4.56 0.31 | 0.06 0.09 0.05 | 0.00 0.00 | 3.34 3.35", "O11 | -1.54 -3.75 -4.52 | 0.13 -0.04 0.01 | 0.00 0.00 | -1.67 -1.68", "O12 | 0.99 0.73 -4.49 | 0.03 0.06 0.07 | 0.00 0.00 | -1.67 -1.67"]}, "curves_in_HSE06": {"columns": "x | Q in u½Å | the cell's energy in eV above its own minimum, of Ga_Si–Zr_Si(+1) | of Ga_Si–Zr_Si(0). Brackets mark a point that the curve leaves out, as one charge's electrons are changing their state there or before it, and a dash one that wasn't obtained.", "points": ["-0.31 | -4.51 | 2.612 | 6.070", "-0.23 | -3.35 | 1.407 | 4.611", "-0.15 | -2.23 | 0.608 | 3.562", "-0.08 | -1.15 | 0.158 | 2.868", "0.00 | 0.00 | 0.000 | 2.440", "0.10 | 1.44 | 0.229 | 2.305", "0.20 | 2.88 | 0.839 | 2.507", "0.30 | 4.32 | 1.654 | 2.863", "0.40 | 5.76 | 2.424 | 3.140", "0.50 | 7.21 | 2.889 | 3.116", "0.60 | 8.65 | 2.890 | 2.675", "0.70 | 10.09 | (2.323) | 1.889", "0.80 | 11.53 | (1.546) | 0.994", "0.90 | 12.97 | (0.910) | 0.280", "1.00 | 14.41 | (0.685) | 0.000", "1.07 | 15.46 | (0.879) | 0.167", "1.14 | 16.38 | (1.297) | 0.605", "1.21 | 17.39 | – | (1.323)"]}, "host_crystal": {"primitive_cell_Å": ["4.9192 0.0000 0.0000", "-2.4596 4.2602 0.0000", "0.0000 0.0000 5.4160"], "supercell_matrix": [[-2, 1, 0], [-2, -3, 0], [2, 1, 2]], "nearest_image_Å": 13, "means_over_directions_in_r²SCAN": {"optical_permittivity": 2.4, "static_permittivity": 4.5, "mean_longitudinal_optical_phonon_meV": 124}, "masses_of_one_band_and_valley_in_HSE06": {"electron": {"density_of_states": 0.49, "harmonic_mean": 0.49}, "hole": {"density_of_states": 4.2, "harmonic_mean": 3.0}}}, "notes_on_the_results": {"notes_with_values_in_HSE06_unless_they_name_another_method": ["In Ga_Si–Zr_Si(+1), Zr has left its site.", "The search for starts, in HSE06 or r²SCAN, met a state well under its own lowest Ga_Si–Zr_Si(+1), at this charge or another, in which the host had rearranged further or another defect had formed. That state wasn't taken as a start.", "This Ga_Si–Zr_Si(0) lies 0.16 eV above the lowest that was found at that charge, and so is metastable. The level between the two charges' lowest states is at 0.30 eV from the valence band's edge.", "In HSE06, DD-r²SCAN, HISS and r²SCAN the carrier changes its orbital on the defect between the minima. The curves keep to one orbital, so barriers beyond that change are less sure.", "In HSE06, DD-r²SCAN, HISS and r²SCAN a curve has a hump between the minima, so the straight line is a poor path, and its barriers, phonon energies and cross-sections may be far off.", "In DD-r²SCAN, HISS and r²SCAN an atom ended over 0.25 Å from its start, so the values are for another structure than HSE06's.", "In r²SCAN the level lies outside the gap, so one of the two charges would give up its carrier to a band.", "A level that involves a strongly relaxed state can depend on the cell. "]}, "run_times": ["HSE06 relaxation and search for lower electronic states in our DFT code, 4 runs (144 atoms): 27 to 40 s each on one H100.", "HSE06 in our DFT code: both charges' relaxations, the points of both curves, and the searches for lower electronic states (144 atoms): 284 s on one H100.", "HSE06 relaxation of the perfect supercell, and band edges in the primitive cell, in our DFT code (144 atoms): 15 s on one H200.", "HSE06 electron–phonon couplings with the band edges in our DFT code (144 atoms): 84 s on one H100.", "DD-r²SCAN in our DFT code: both charges' relaxations, the points of both curves, and the searches for lower electronic states (144 atoms): 590 s on one H100.", "DD-r²SCAN relaxation of the perfect supercell, and band edges in the primitive cell, in our DFT code (144 atoms): 14 s on one H200.", "HISS in our DFT code: both charges' relaxations, the points of both curves, and the searches for lower electronic states (144 atoms): 422 s on one H100.", "HISS relaxation of the perfect supercell, and band edges in the primitive cell, in our DFT code (144 atoms): 24 s on one H200.", "r²SCAN in our DFT code: both charges' relaxations, the points of both curves, and the searches for lower electronic states (144 atoms): 1,283 s on 32 vCPUs (AMD EPYC 9755).", "r²SCAN relaxation of the perfect supercell, and band edges in the primitive cell, in our DFT code (144 atoms): 10 s on 32 vCPUs (AMD EPYC)."]}